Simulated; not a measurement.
{"formula": "RhHf2N2", "space_group": "I4/mmm", "property": "electron–phonon coupling and superconductivity", "method": {"name": "Harmonic phonons and their coupling to the electrons by linear response in r²SCAN, without spin–orbit coupling, and then the isotropic Eliashberg equations, with an assumed μ* of 0.13, the conventional value (arXiv:cond-mat/9604124), which we take at the phonons' root mean square energy", "program": "dft", "known_error": "In our tests on 39 superconductors it gave 0.3 to 5.5 times the measured transition temperature, and typically 1.3 times, on 20 its λ was typically 1.5 times the value inferred from experiment, and a few metals that hardly superconduct, or don't, got transitions of up to 12 K."}, "notes": ["The mesh of phonons stands for a supercell 12 Å wide. The electrons' smearing of 0.4 eV, with which the phonons were calculated, can hide a weak charge-density wave. For the sums over the Fermi surface, the phonons and their coupling were interpolated onto a much denser mesh.", "The anisotropic transition temperature is from equations that let the gap vary over the Fermi surface, and follow the density of states away from the Fermi level.", "A transition temperature of zero means that none was found down to 0.1 K."], "caution": "Some of these results are doubtful; see the notes after them.", "values": {"electron_phonon_coupling_lambda": 0.35, "lambda_by_the_element_that_moves": {"Rh": 0.14, "Hf": 0.15, "N": 0.05}, "three_lowest_branches_share_of_lambda_percent": 47, "most_strongly_coupled_share_of_the_zone_that_gives_half_of_lambda_percent": 37, "superconducting_temperature_K": 0.0, "superconducting_temperature_at_other_mu_star_K": {"0.10": 0.31, "0.16": 0}, "superconducting_temperature_anisotropic_K": 0.48, "sommerfeld_coefficient_with_phonon_enhancement_mJ_per_K2_per_mol_of_formula_units": 4.1, "states_of_both_spins_at_fermi_level_per_eV_per_atom": 0.26, "plasma_energy_eV": 5.3, "root_mean_square_fermi_speed_1e6_m_per_s": 0.71, "coupling_weighted_logarithmic_mean_phonon_energy_meV": 19, "coupling_weighted_root_mean_square_phonon_energy_meV": 30, "lambda_times_mean_square_phonon_energy_meV2": 310, "phonon_energy_below_which_half_of_lambda_lies_meV": 15, "highest_phonon_energy_meV": 83}, "structure": {"cell": {"a": 3.16, "c": 12.286}, "sites": [["Rh", "2a", 0, 0, 0], ["Hf", "4e", 0, 0, 0.3514], ["N", "4e", 0, 0, 0.1708]], "relaxed_in": "r²SCAN", "starting_structure": "a guess, made by putting other elements into another crystal's structure, and relaxing or resizing it with learned potentials"}, "ground_state": {"method": "r²SCAN", "program": "dft", "energy_above_hull_meV_per_atom": 0, "magnetic_order": "none"}, "notes_on_the_results": {"notes": ["With an eighth of the points on the mesh for the Fermi surface, λ comes out within 1%. The full mesh's density of states is within 3% of the converged one. The phonons' own mesh wasn't refined. The phonons were calculated directly at none of the wavevectors that would double the primitive cell, so an instability there could be missed.", "A run warned that the anisotropic equations gave gaps of both signs. An assumed μ* can then stand for too little repulsion, so their transition temperature may be too high."]}, "run_times": {"this_property": ["r²SCAN single point, 2 runs (5 atoms): 5 s (147 k-points) and 9 s (1,600 k-points) on 4 vCPUs (Intel Xeon).", "r²SCAN relaxation (5 atoms, 576 k-points, 5 steps): 12 s on 4 vCPUs (Intel Xeon).", "r²SCAN DFPT electron–phonon coupling with its ground state, Boltzmann resistivity and Eliashberg equations (5 atoms, 675 k-points, 25-point q-mesh, 12,800-point fine k- and q-mesh): 16 min on 60 vCPUs (Intel Xeon).", "Together these used 16 vCPU-hours."]}}